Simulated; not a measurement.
{"series": "Ions by the loss of X from CH2ClX, in the gas", "what_changes": "the ligand X", "about": "These values are gathered from the members' own records, and the series may have further members that aren't given here. A pair of members is compared in the methods that have both. The methods disagree on it if two put it in opposite orders, each by more than any stated margin, and it's otherwise too close to tell if one is within that margin. Signs are counted likewise. A percentage is null where the mean size is within the margin. Agreement between methods doesn't show that they're right.", "quantities": [{"quantity": "the threshold at 0 K of dissociative attachment, with the electron on what is lost, in eV", "methods_and_checks": ["A threshold is the least energy that an electron has to bring for the parts at rest, with no barrier or resonance calculated, and a negative one means that the step gives out energy. Single points in PySCF, in a triple-zeta basis with diffuse functions (quadruple zeta for CCSD(T)), on ωB97X-D3(BJ) structures, with a shared spin–orbit shift and, unless the value is vertical, zero-point energy. A member may never have been made. Each ion has the lowest form that any start reached. Other isomers weren't searched for, and may lie lower. Thresholds of attachment aren't checked against measurements."], "members": [{"member": "e⁻ + CH2FCl → CH2Cl + F⁻ (X = F)", "ωB97M-V": 1.36, "PBE0-D3(BJ)": 1.34, "r²SCAN-D4": 1.23, "B2GP-PLYP-D3(BJ)": 1.24, "CCSD(T)": 1.32}, {"member": "e⁻ + CH2ClBr → CH2Cl + Br⁻ (X = Br)", "ωB97M-V": -0.58, "PBE0-D3(BJ)": -0.59, "r²SCAN-D4": -0.75, "B2GP-PLYP-D3(BJ)": -0.6, "CCSD(T)": -0.57}, {"member": "e⁻ + CH2ClI → CH2Cl + I⁻ (X = I)", "ωB97M-V": -0.9, "PBE0-D3(BJ)": -0.91, "r²SCAN-D4": -1.07, "B2GP-PLYP-D3(BJ)": -0.88, "CCSD(T)": -0.88}], "agreement": {"margin": 0.05, "all methods": {"on_each_member's_sign": {"agree": 3, "disagree": 0}, "on_each_pair's_order": {"agree": 3, "disagree": 0}}, "PBE0-D3(BJ) against ωB97M-V": {"on_each_member's_sign": {"agree": 3, "disagree": 0}, "on_each_pair's_order": {"agree": 3, "disagree": 0}, "mean_difference": -0.0133, "mean_absolute_difference_as_percent_of_the_mean_size": 1.4, "mean_absolute_difference_in_changes_between_members_as_percent_of_their_mean_size": 0.4}, "r²SCAN-D4 against ωB97M-V": {"on_each_member's_sign": {"agree": 3, "disagree": 0}, "on_each_pair's_order": {"agree": 3, "disagree": 0}, "mean_difference": -0.157, "mean_absolute_difference_as_percent_of_the_mean_size": 16.5, "mean_absolute_difference_in_changes_between_members_as_percent_of_their_mean_size": 1.8}, "B2GP-PLYP-D3(BJ) against ωB97M-V": {"on_each_member's_sign": {"agree": 3, "disagree": 0}, "on_each_pair's_order": {"agree": 3, "disagree": 0}, "mean_difference": -0.04, "mean_absolute_difference_as_percent_of_the_mean_size": 5.6, "mean_absolute_difference_in_changes_between_members_as_percent_of_their_mean_size": 6.2}, "CCSD(T) against ωB97M-V": {"on_each_member's_sign": {"agree": 3, "disagree": 0}, "on_each_pair's_order": {"agree": 3, "disagree": 0}, "mean_difference": -0.00333, "mean_absolute_difference_as_percent_of_the_mean_size": 2.5, "mean_absolute_difference_in_changes_between_members_as_percent_of_their_mean_size": 2.7}}}, {"quantity": "the threshold at 0 K of dissociative ionisation, in eV", "methods_and_checks": ["A threshold is the least energy that an electron has to bring for the parts at rest, with no barrier or resonance calculated, and a negative one means that the step gives out energy. Single points in PySCF, in a triple-zeta basis with diffuse functions (quadruple zeta for CCSD(T)), on ωB97X-D3(BJ) structures, with a shared spin–orbit shift and, unless the value is vertical, zero-point energy. A member may never have been made. Each ion has the lowest form that any start reached. Other isomers weren't searched for, and may lie lower. The check that follows covers only the members that are marked as within it. On 16 measured thresholds of dissociative ionisation (of halomethanes, three hydrides and three carbonyls), ωB97M-V is off by a mean of 0.25 eV (2.1%), which passes the limit of 3% that was set beforehand, as do its trends."], "members": [{"member": "e⁻ + CH2FCl → CH2Cl⁺ + F + 2 e⁻ (X = F)", "note": "It's within the check.", "ωB97M-V": 13.36, "PBE0-D3(BJ)": 13.42, "r²SCAN-D4": 13.46, "B2GP-PLYP-D3(BJ)": 13.3, "CCSD(T)": 13.36}, {"member": "e⁻ + CH2ClBr → CH2Cl⁺ + Br + 2 e⁻ (X = Br)", "note": "It's within the check.", "ωB97M-V": 11.32, "PBE0-D3(BJ)": 11.53, "r²SCAN-D4": 11.52, "B2GP-PLYP-D3(BJ)": 11.35, "CCSD(T)": 11.39}, {"member": "e⁻ + CH2ClI → CH2Cl⁺ + I + 2 e⁻ (X = I)", "note": "It's within the check.", "ωB97M-V": 10.69, "PBE0-D3(BJ)": 10.92, "r²SCAN-D4": 10.87, "B2GP-PLYP-D3(BJ)": 10.75, "CCSD(T)": 10.76}], "agreement": {"margin": 0.05, "all methods": {"on_each_member's_sign": {"agree": 3, "disagree": 0}, "on_each_pair's_order": {"agree": 3, "disagree": 0}}, "PBE0-D3(BJ) against ωB97M-V": {"on_each_member's_sign": {"agree": 3, "disagree": 0}, "on_each_pair's_order": {"agree": 3, "disagree": 0}, "mean_difference": 0.167, "mean_absolute_difference_as_percent_of_the_mean_size": 1.4, "mean_absolute_difference_in_changes_between_members_as_percent_of_their_mean_size": 6.4}, "r²SCAN-D4 against ωB97M-V": {"on_each_member's_sign": {"agree": 3, "disagree": 0}, "on_each_pair's_order": {"agree": 3, "disagree": 0}, "mean_difference": 0.16, "mean_absolute_difference_as_percent_of_the_mean_size": 1.4, "mean_absolute_difference_in_changes_between_members_as_percent_of_their_mean_size": 3.7}, "B2GP-PLYP-D3(BJ) against ωB97M-V": {"on_each_member's_sign": {"agree": 3, "disagree": 0}, "on_each_pair's_order": {"agree": 3, "disagree": 0}, "mean_difference": 0.01, "mean_absolute_difference_as_percent_of_the_mean_size": 0.4, "mean_absolute_difference_in_changes_between_members_as_percent_of_their_mean_size": 4.5}, "CCSD(T) against ωB97M-V": {"on_each_member's_sign": {"agree": 3, "disagree": 0}, "on_each_pair's_order": {"agree": 3, "disagree": 0}, "mean_difference": 0.0467, "mean_absolute_difference_as_percent_of_the_mean_size": 0.4, "mean_absolute_difference_in_changes_between_members_as_percent_of_their_mean_size": 2.6}}}, {"quantity": "the threshold at 0 K of dissociative attachment, with the electron on what remains, in eV", "methods_and_checks": ["A threshold is the least energy that an electron has to bring for the parts at rest, with no barrier or resonance calculated, and a negative one means that the step gives out energy. Single points in PySCF, in a triple-zeta basis with diffuse functions (quadruple zeta for CCSD(T)), on ωB97X-D3(BJ) structures, with a shared spin–orbit shift and, unless the value is vertical, zero-point energy. A member may never have been made. Each ion has the lowest form that any start reached. Other isomers weren't searched for, and may lie lower. Thresholds of attachment aren't checked against measurements."], "members": [{"member": "e⁻ + CH2FCl → CH2Cl⁻ + F (X = F)", "ωB97M-V": 4.03, "PBE0-D3(BJ)": 4.08, "r²SCAN-D4": 4.07, "B2GP-PLYP-D3(BJ)": 4.03, "CCSD(T)": 4.0}, {"member": "e⁻ + CH2ClBr → CH2Cl⁻ + Br (X = Br)", "ωB97M-V": 1.99, "PBE0-D3(BJ)": 2.2, "r²SCAN-D4": 2.13, "B2GP-PLYP-D3(BJ)": 2.08, "CCSD(T)": 2.03}, {"member": "e⁻ + CH2ClI → CH2Cl⁻ + I (X = I)", "ωB97M-V": 1.36, "PBE0-D3(BJ)": 1.59, "r²SCAN-D4": 1.48, "B2GP-PLYP-D3(BJ)": 1.48, "CCSD(T)": 1.4}], "agreement": {"margin": 0.05, "all methods": {"on_each_member's_sign": {"agree": 3, "disagree": 0}, "on_each_pair's_order": {"agree": 3, "disagree": 0}}, "PBE0-D3(BJ) against ωB97M-V": {"on_each_member's_sign": {"agree": 3, "disagree": 0}, "on_each_pair's_order": {"agree": 3, "disagree": 0}, "mean_difference": 0.163, "mean_absolute_difference_as_percent_of_the_mean_size": 6.6, "mean_absolute_difference_in_changes_between_members_as_percent_of_their_mean_size": 6.7}, "r²SCAN-D4 against ωB97M-V": {"on_each_member's_sign": {"agree": 3, "disagree": 0}, "on_each_pair's_order": {"agree": 3, "disagree": 0}, "mean_difference": 0.1, "mean_absolute_difference_as_percent_of_the_mean_size": 4.1, "mean_absolute_difference_in_changes_between_members_as_percent_of_their_mean_size": 3.7}, "B2GP-PLYP-D3(BJ) against ωB97M-V": {"on_each_member's_sign": {"agree": 3, "disagree": 0}, "on_each_pair's_order": {"agree": 3, "disagree": 0}, "mean_difference": 0.07, "mean_absolute_difference_as_percent_of_the_mean_size": 2.8, "mean_absolute_difference_in_changes_between_members_as_percent_of_their_mean_size": 4.5}, "CCSD(T) against ωB97M-V": {"on_each_member's_sign": {"agree": 3, "disagree": 0}, "on_each_pair's_order": {"agree": 3, "disagree": 0}, "mean_difference": 0.0167, "mean_absolute_difference_as_percent_of_the_mean_size": 1.5, "mean_absolute_difference_in_changes_between_members_as_percent_of_their_mean_size": 2.6}}}]}